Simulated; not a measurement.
{"formula": "Rb2MgGeBr6", "space_group": "Fm-3m", "property": "orbital make-up of the electronic states", "method": {"name": "r²SCAN+rVV10, with Löwdin's projections of the states", "program": "our DFT code", "known_error": "In our tests on 61 crystals, our DFT code and VASP agreed within 0.05 eV on a centre and 1 point on a share nine times in ten, but another choice of orbitals often changes a share by 10 to 60% of itself, and typically moves a centre by 0.1 eV, or by 0.3 for an early metal's d and 0.7 for a metal's p."}, "notes": ["Our DFT code projects the states on free atoms' orbitals, made orthogonal by Löwdin's method, and our own script averages over energy, so counts and shares are approximate.", "A shell's centre is the mean energy of the middle 80% of its filled states, over all its element's atoms, and its marks are the means around their 10% and 90% points. Its count includes its share of the bonds, so a formally empty shell has one too.", "Energies are from the valence-band top, and states are counted down to −17 eV. A shell may have gaps between its marks, so its centre is a mean and needn't be a level. Weight in a distant band can pull a mark far out, and the centre too.", "The shares of the highest filled and the lowest empty state are means over any states that are degenerate with them. Those within 0.3 eV can differ, since a flatter band nearby can outweigh that state.", "The rest of the states lies in shells that aren't named, such as most elements' outer s, or in no orbital, as between the atoms. Most metals' empty p shells aren't projected on, so their neighbours' counts and shares take in part of that weight.", "These states are calculated without spin–orbit coupling, which would split Br 4p and Rb 4p.", "The remaining notes are on the crystal's structure and ground state.", "The gap of a halide in r²SCAN+rVV10 is typically 25 to 35% too narrow, by our tests."], "values": {"filled_shells": {"Rb 4p": {"electrons_per_atom": 6.0, "centre_eV": -9.95, "lower_mark_eV": -10.0, "upper_mark_eV": -9.9}, "Ge 4s": {"electrons_per_atom": 2.0, "centre_eV": -5.92, "lower_mark_eV": -9.4, "upper_mark_eV": -0.2}, "Ge 4p": {"electrons_per_atom": 1.6, "centre_eV": null, "lower_mark_eV": null, "upper_mark_eV": -2.4}, "Br 4p": {"electrons_per_atom": 5.6, "centre_eV": -1.92, "lower_mark_eV": -3.7, "upper_mark_eV": -0.8}}, "shares_within_0.3_eV_of_the_valence_band_top_percent": {"Br 4p": 71, "Ge 4s": 26, "the rest": 4}, "shares_within_0.3_eV_of_the_conduction_band_bottom_percent": {"Ge 4p": 58, "Br 4p": 6, "the rest": 36}, "shares_of_the_highest_filled_state_percent": {"Br 4p": 71, "Ge 4s": 26, "the rest": 2}, "shares_of_the_lowest_empty_state_percent": {"Ge 4p": 59, "Br 4p": 3, "the rest": 39}}, "structure": {"cell": {"a": 10.784}, "sites": [["Rb", "8c", 0.25, 0.25, 0.25], ["Mg", "4a", 0, 0, 0], ["Ge", "4b", 0.5, 0.5, 0.5], ["Br", "24e", 0.2453, 0, 0]], "relaxed_in": "r²SCAN+rVV10", "starting_structure": "a calculated one from the Alexandria database"}, "ground_state": {"method": "r²SCAN+rVV10", "program": "our DFT code", "energy_above_hull_meV_per_atom": 41, "magnetic_order": "none"}, "notes_on_the_results": {"notes": ["Part of Ge 4p lies far down, among the s bands, which pull its lower mark down to −14.2 eV, and can pull its centre too, which comes out at −4.97 eV, so neither is given as a value.", "The highest energy at which Rb 4p holds most of the states is −9.92 eV, and the next band begins 2.05 eV above that."]}, "run_times": {"this_property": ["Our DFT code, r²SCAN+rVV10 single point with density of states (10 atoms, 4×4×4 k-mesh, 9×9×9 k-mesh for the density of states): 8 s on 16 vCPUs (Intel Xeon)."]}}